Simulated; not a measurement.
{"formula": "LaHg", "space_group": "Pm-3m", "property": "orbital make-up of the electronic states", "method": {"name": "r²SCAN, with Löwdin's projections of the states", "program": "our DFT code", "known_error": "In our tests on 61 crystals, our DFT code and VASP agreed within 0.05 eV on a centre and 1 point on a share nine times in ten, but another choice of orbitals often changes a share by 10 to 60% of itself, and typically moves a centre by 0.1 eV, or by 0.3 for an early metal's d and 0.7 for a metal's p."}, "notes": ["Our DFT code projects the states on free atoms' orbitals, made orthogonal by Löwdin's method, and our own script averages over energy, so counts and shares are approximate.", "A shell's centre is the mean energy of the middle 80% of its filled states, over all its element's atoms, and its marks are the means around their 10% and 90% points. Its count includes its share of the bonds, so a formally empty shell has one too.", "Energies are from the Fermi level, and states are counted down to −12 eV, or −17 for La 5d and Hg 5d. A shell may have gaps between its marks, so its centre is a mean and needn't be a level. Weight in a distant band can pull a mark far out, and the centre too.", "Densities of states are of both spins, and are converged to about 5%, except beside narrow peaks and in dips. Those at the Fermi level are averaged over about 0.1 eV, so beside a steep edge they take in its tail.", "The rest of the states lies in shells that aren't named, such as most elements' outer s, or in no orbital, as between the atoms. Most metals' empty p shells aren't projected on, so their neighbours' counts and shares take in part of that weight.", "The d shell of La is wide enough to take in part of the neighbours' states, so its weight in the filled states and at the Fermi level can be too high.", "The f shell of La is empty in the free atom, so its count is mixed in from other states, and its weight in the filled states and at the Fermi level depends much on the projection.", "These states are calculated without spin–orbit coupling, which would split Hg 5d."], "caution": "The crystal's structure or ground state is in some doubt; see the notes after the results.", "values": {"filled_shells": {"La 5d": {"electrons_per_atom": 2.5, "centre_eV": -1.65, "lower_mark_eV": -5.9, "upper_mark_eV": -0.2}, "La 4f": {"electrons_per_atom": 0.2, "centre_eV": -1.26, "lower_mark_eV": -6.2, "upper_mark_eV": -0.1}, "Hg 5d": {"electrons_per_atom": 9.8, "centre_eV": -7.61, "lower_mark_eV": -7.8, "upper_mark_eV": -7.4}}, "states_at_the_fermi_level_per_eV_per_atom": 1.06, "mean_states_per_eV_per_atom_in_ranges_from_the_fermi_level": {"−1.5 to 0 eV": 0.84, "−0.3 to 0 eV": 1.04, "0 to 0.3 eV": 0.94, "0 to 1.5 eV": 1.38}, "shares_at_the_fermi_level_percent": {"La 5d": 73, "La 4f": 7, "Hg 5d": 2, "the rest": 18}, "states_at_the_fermi_level_per_eV_per_atom_of_its_element": {"La 5d": 1.54, "La 4f": 0.14, "Hg 5d": 0.037}}, "structure": {"cell": {"a": 3.896}, "sites": [["La", "1a", 0, 0, 0], ["Hg", "1b", 0.5, 0.5, 0.5]], "relaxed_in": "r²SCAN", "starting_structure": "a measured one from the Crystallography Open Database"}, "ground_state": {"method": "r²SCAN", "program": "our DFT code", "energy_above_hull_meV_per_atom": 0, "magnetic_order": "ferromagnetic"}, "notes_on_the_results": {"notes": ["Within 1.5 eV of the Fermi level the density of states, per eV and atom and averaged over about 0.1 eV, is highest (3.70) at the upper end of that range. Within 1.5 eV of the Fermi level it is lowest (0.54) at the lower end of that range.", "The remaining notes are on the crystal's structure and ground state.", "DFT often gives a metal weak moments that the real one lacks, so this one's may not be real."]}, "run_times": {"this_property": ["Our DFT code, r²SCAN single point with density of states (2 atoms, 9×9×9 k-mesh, 17×17×17 k-mesh for the density of states, spin-polarised): 13 s on 4 vCPUs (AMD EPYC)."]}}